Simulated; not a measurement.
{"formula": "CsAuTe", "space_group": "Pmma", "property": "spin–orbit splittings at the band edges", "method": {"name": "r²SCAN with spin–orbit coupling", "program": "dft", "known_error": "In our tests on 11 semiconductors with no atom heavier than tellurium, r²SCAN's split-off energies were typically 5% under the measured ones (in Carrier and Wei, arXiv:cond-mat/0403409), while its gaps are usually too narrow, and its spin splittings have had only one test against measurement (Sakano et al., arXiv:1205.3005)."}, "notes": ["The bands, and so the gap, were made self-consistent with spin–orbit coupling, with no atom moved.", "The crystal has an inversion, which with time reversal keeps every level twofold, so no band's spins are split.", "The remaining notes are on the crystal's structure and ground state.", "The gap in r²SCAN+rVV10 is typically 20 to 30% too narrow, by our tests.", "With spin–orbit coupling a gap in r²SCAN+rVV10 is usually too narrow, so it needn't be nearer the real one than the gap without."], "caution": "The crystal's structure or ground state is in some doubt; see the notes after the results.", "values": {"r²SCAN_gap_without_the_coupling_eV": 1.44, "r²SCAN_gap_with_the_coupling_eV": 1.31, "valence_top_at": "Γ", "conduction_bottom_at": "Γ", "valence_spin_splitting_meV": 0, "valence_spin_splitting_coefficient_α_eV_Å": 0, "conduction_spin_splitting_meV": 0, "conduction_spin_splitting_coefficient_α_eV_Å": 0}, "structure": {"cell": {"a": 6.051, "b": 5.32, "c": 7.247}, "sites": [["Cs", "2e", 0.25, 0, 0.2882], ["Au", "2b", 0, 0.5, 0], ["Te", "2f", 0.25, 0.5, 0.7054]], "relaxed_in": "r²SCAN+rVV10", "starting_structure": "a measured one from the Crystallography Open Database"}, "ground_state": {"method": "r²SCAN+rVV10", "program": "dft", "energy_above_hull_meV_per_atom": 0, "magnetic_order": "none"}, "notes_on_the_results": {"notes": ["Without the coupling, neither edge is a threefold level that lies clear of the other bands, so no split-off energy is given.", "The remaining notes are on the crystal's structure and ground state.", "Learned potentials relaxed some other structures of this formula and put them higher, and DFT didn't calculate them, so one may still be lower."]}, "run_times": {"this_property": ["r²SCAN single point, 2 runs (6 atoms): 5 s (48 k-points) and 13 s (180 k-points) on 4 vCPUs (Intel Xeon 6975P-C).", "r²SCAN single point with band energies, 2 runs (6 atoms, 48 k-points): 5 s (bands at 4 k-points) and 13 s (bands at 72 k-points) on 4 vCPUs.", "r²SCAN+SOC single point with band energies (6 atoms, 48 k-points, with a search for the band edges over many further k-points): 8 s on 16 vCPUs (AMD EPYC).", "Together these used 4.5 vCPU-minutes."]}}